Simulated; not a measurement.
{"formula": "Y8PtZn2", "space_group": "C2/m", "property": "relaxed structure and formation energy", "method": {"name": "r²SCAN", "program": "dft", "known_error": "On alloys and other crystals with few anions or none in our tests, it missed measured formation enthalpies by 0.05 eV per atom and volumes by 1.5% on average. Its competing phases and elements may have used any of our builds. Put on one zero, their energies agreed within 0.13 meV per atom in nine of ten, but about one magnetic run in fifty ended in another state."}, "notes": ["A learned potential took the relaxation's first steps, and DFT finished it. No distortion of lower symmetry was looked for, except any that an order of spins or orbitals brings, so the crystal may be unstable against one.", "The values with spin–orbit coupling rest on a further run, with no atom moved and the spins started along c. All the others leave it out.", "The hull is built from a list of measured and predicted phases of these elements, in the same method. Most of those were relaxed by a learned potential and then loosely by DFT, which in a few left the potential's cell as it was.", "In our tests the cohesive energies of 22 transition metals missed by 0.4 eV per atom on average, and a compound carries its elements' errors in proportion.", "The states at the Fermi level are averaged over about 0.1 eV.", "A label such as Y1 counts that element's sites, in the structure's order.", "The formation energy is relative to hcp Y (ferromagnetic in r²SCAN, unlike the real metal; the moments lower that metal by about 40 meV per Y atom), fcc Pt and hcp Zn.", "Our list of phases has no other structure of this formula, so none was compared."], "caution": "Some of these results are doubtful; see the notes after them.", "values": {"formation_energy_eV_per_atom": -0.357, "energy_above_hull_meV_per_atom": 67, "cohesive_energy_eV_per_atom": 4.14, "band_gap_eV": 0.0, "states_at_fermi_level_per_eV_per_atom": 0.74, "unenhanced_sommerfeld_coefficient_mJ_per_K2_per_mol_of_atoms": 1.74, "density_g_per_cm3": 5.8, "volume_Å3_per_atom": 27.01, "magnetic_order": "ferromagnetic", "kind_of_order_is_decided_in_this_method": true, "net_moment_μB_per_formula_unit": 0.55, "formation_energy_with_spin_orbit_eV_per_atom": -0.354, "band_gap_with_spin_orbit_eV": 0.0, "dimensions_of_bonding": 3, "is_polar": false, "nearest_neighbours_Å": {"Y–Zn": 2.83, "Y–Pt": 2.9}, "neighbours": {"Y1": "1 Pt at 3.02 Å, 10 Y at 3.42 to 3.75 Å and 2 Zn at 3.50 Å", "Y2": "1 Pt at 2.90 Å, 3 Zn (1 at 2.91 and 2 at 3.09 Å) and 7 Y at 3.46 to 3.67 Å", "Y3": "3 Zn (1 at 2.83 and 2 at 3.25 Å) and 8 Y at 3.46 to 3.66 Å", "Y4": "1 Zn at 2.94 Å, 2 Pt at 3.05 Å and 8 Y at 3.33 to 3.75 Å", "Pt": "8 Y (2 at 2.90, 2 at 3.02 and 4 at 3.05 Å) [cube]", "Zn": "9 Y at 2.83 to 3.50 Å"}, "lowest_mixture_of_other_formulas": [{"formula": "Y2Zn", "space_group": "Pnma", "share_of_atoms": 0.545, "formation_energy_eV_per_atom": -0.273, "structure_is_from": "OQMD"}, {"formula": "Y3Pt", "space_group": "Pnma", "share_of_atoms": 0.364, "formation_energy_eV_per_atom": -0.756, "structure_is_from": "the Materials Project"}, {"formula": "Y", "share_of_atoms": 0.091}], "energy_above_that_mixture_meV_per_atom": 67}, "structure": {"cell": {"a": 17.752, "b": 5.105, "c": 6.731, "beta": 103.07}, "sites": [["Y", "4i", 0.0885, 0, 0.4393], ["Y", "4i", 0.1605, 0, 0.9694], ["Y", "4i", 0.2958, 0, 0.6708], ["Y", "4i", 0.4704, 0, 0.2177], ["Pt", "2a", 0, 0, 0], ["Zn", "4i", 0.309, 0, 0.2601]], "relaxed_in": "r²SCAN", "before_relaxation": {"source": "a calculated one from the Alexandria database", "space_group": "C2/m", "cell": {"a": 17.746, "b": 5.1, "c": 6.765, "beta": 103.2}, "sites": [["Y", "4i", 0.0897, 0, 0.4432], ["Y", "4i", 0.1599, 0, 0.9691], ["Y", "4i", 0.2955, 0, 0.6734], ["Y", "4i", 0.4722, 0, 0.2209], ["Pt", "2a", 0, 0, 0], ["Zn", "4i", 0.3097, 0, 0.2621]]}}, "notes_on_the_results": {"notes": ["DFT often gives a metal weak moments that the real one lacks, so this one's may not be real.", "Its states at the Fermi level have no value with spin–orbit coupling, since the ground state and the further runs with it and without it don't all have the same net moment, which may or may not be the coupling's doing."]}, "run_times": {"relaxation_and_ground_state": ["The learned potential PET-MAD, first guess at the structure, which DFT may not use (11 atoms): 11 s on 4 vCPUs (Intel Xeon).", "r²SCAN single point (11 atoms, 36 k-points, spin-polarised): 43 s on 4 vCPUs (AMD EPYC).", "r²SCAN single point, 12 runs: from 8 s (11 atoms, 196 k-points, light settings) to 1.7 min (22 atoms, 98 k-points, spin-polarised, light settings) on 16 vCPUs (AMD EPYC), summing to 8.9 min.", "r²SCAN relaxation (11 atoms, 144 k-points, spin-polarised, 7 steps): 74 s on 16 vCPUs (AMD EPYC).", "r²SCAN single point with band energies (11 atoms, 320 k-points, bands at 233 k-points, spin-polarised): 76 s on 16 vCPUs (AMD EPYC).", "r²SCAN single point with density of states (11 atoms, 72 k-points, 576-point k-mesh for the density of states, spin-polarised): 33 s on 16 vCPUs (AMD EPYC).", "r²SCAN+SOC single point with density of states (11 atoms, 72 k-points, 576-point k-mesh for the density of states): 1.9 min on 16 vCPUs (AMD EPYC).", "Together these used 3.8 vCPU-hours."]}}